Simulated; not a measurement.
{"formula": "C12H12N2O6", "space_group": "P-1", "property": "effective masses", "method": {"name": "r²SCAN+rVV10 without spin–orbit coupling or phonons, as the bare bands' conductivity masses, averaged over each edge's carriers at 300 K", "program": "The DFT code and BoltzTraP2 26.3.1"}, "notes": ["A carrier's mass is the harmonic mean over directions.", "The distance to the next band is the least at one k-point, among the states within 0.1 eV of the edge.", "Values are capped at 50 mₑ. A heavier mass is only rough, and the interpolation's noise can make it far too light.", "Coordinates of k are in the reciprocal axes of the conventional cell.", "The remaining notes are on the crystal's structure and ground state.", "In a crystal of molecules, the gap in r²SCAN+rVV10 was typically 35 to 45% narrower than by G₀W₀ in our tests."], "structure": {"cell": {"a": 3.586, "b": 9.036, "c": 9.81, "alpha": 109.11, "beta": 98.96, "gamma": 100.36}, "sites": [["C", "2i", 0.0176, 0.2161, 0.2135], ["C", "2i", 0.0303, 0.5106, 0.7101], ["C", "2i", 0.0879, 0.3687, 0.3259], ["C", "2i", 0.1637, 0.81, 0.9294], ["C", "2i", 0.2909, 0.6848, 0.9647], ["C", "2i", 0.4686, 0.071, 0.5633], ["H", "2i", 0.0104, 0.6113, 0.3674], ["H", "2i", 0.1088, 0.1197, 0.2421], ["H", "2i", 0.2335, 0.3896, 0.4378], ["H", "2i", 0.2199, 0.9258, 0.0185], ["H", "2i", 0.315, 0.4475, 0.8741], ["H", "2i", 0.4437, 0.8386, 0.2236], ["O", "2i", 0.3147, 0.1726, 0.5401], ["O", "2i", 0.4, 0.9339, 0.3066], ["O", "2i", 0.4726, 0.6986, 0.0922], ["N", "2i", 0.2133, 0.539, 0.8508]], "relaxed_in": "r²SCAN+rVV10", "starting_structure": "a measured one from the Crystallography Open Database"}, "values": {"electron_mass_mₑ": 4.0, "electron_masses_by_direction_mₑ": {"along a": 1.3, "at 12° from b": "over 50", "at 5° from the normal to the ab plane": "over 50"}, "electron_density_of_states_mass_mₑ": 7.6, "effective_density_of_conduction_states_at_300_K_per_cm3": 5.2e+20, "conduction_bottom_at": "zone-boundary point k = (0, 0, 0.5)", "distance_to_the_next_conduction_band_eV": 0.39, "hole_mass_mₑ": 4.1, "hole_masses_by_direction_mₑ": {"at 5° from a": 1.8, "at 13° from [111]": 8.7, "at 6° from [01−1]": 15}, "hole_density_of_states_mass_mₑ": 4.4, "effective_density_of_valence_states_at_300_K_per_cm3": 2.3e+20, "valence_top_at": "Γ", "distance_to_the_next_valence_band_eV": 0.01}, "ground_state": {"method": "r²SCAN+rVV10", "program": "dft", "energy_above_hull_meV_per_atom": 186, "magnetic_order": "none"}, "notes_on_the_results": {"notes": ["The conduction band comes within 0.02 eV of its bottom at Γ too.", "Electrons, whose edge lies at the zone-boundary point k = (0, 0, 0.5): 1.33 mₑ along a, 420 at 12° from b and 510 at 5° from the normal to the ab plane, with a harmonic mean of 3.98. Their band comes within 0.02 eV of that edge at Γ, where the gap counts as direct. Their density-of-states mass, with all bands and valleys, is 7.56 mₑ. At the edge's own wavevector, the next band lies 0.51 eV higher. Among the states within 0.1 eV of the edge, that vertical distance falls to about 0.39 eV.", "The remaining notes are on the crystal's structure and ground state.", "Its volume ends 8% smaller than in the measured structure from which it began. The calculation leaves out thermal and zero-point expansion."], "on_the_method": {"known_error": "We have no test on crystals of molecules or on bands as narrow as its electrons' and holes', whose masses depend strongly on the functional, and whose real carriers often hop as small polarons."}}, "run_times": {"this_property": ["r²SCAN+rVV10 single point with band energies, 5 runs (32 atoms, 40 k-points): from 10 s (bands at 102 k-points) to 17 s (bands at 320 k-points) on 16 vCPUs (AMD EPYC), summing to 66 s.", "BoltzTraP2, band interpolation and Boltzmann transport (32 atoms, 4 bands, 626 irreducible k-points): 8 s on 4 vCPUs (AMD EPYC).", "Together these used 18 vCPU-minutes."]}}